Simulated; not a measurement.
{"what": "The passage of one V atom through graphene with a single C vacancy.", "series": ["Metals through graphene with a single C vacancy (the metal changes)", "V through openings in graphene (the opening changes)"], "method": "Plane-wave PAW DFT in our DFT code, with a smooth cutoff about 390 eV, Gaussian smearing of 0.05 eV, a dipole correction and a search for lower electronic states at each minimum and top. Structures, and every value that names no other method, are from r²SCAN+rVV10 on a shifted 2×2 k-mesh, at its own lattice constant. The values of HSE06+rVV10, rev-vdW-DF2, RPBE are single points at those structures, and not their own minima or saddles. HSE06's rVV10 has our DFT code's own fitted damping. RPBE has no dispersion. VASP 6.6.1 repeated r²SCAN+rVV10's single points with its own PAW datasets, at 600 eV. Each value under energies includes the change that r²SCAN+rVV10 gave on a shifted 4×4 k-mesh. The periodic cell is neutral, with one guest, and the sheet free-standing, with no substrate, metal film or field. Energies are static, with no zero-point or thermal terms, and with collinear spin and no spin–orbit coupling.", "search": "The learned potential PET-MAD-S 1.6 proposed the structures: it dropped the atom on up to ten spots of each face (or of one, where they're alike) and put it at 16 random places in the sheet, all within 2.3 Å of the defect's middle, and relaxed 15 ways through, of which 1 had its minima relaxed in DFT. The minima and tops given here were then relaxed in r²SCAN+rVV10, with every atom free and the cell fixed, the tops by a climbing elastic band. The atom was also dropped into the widest channel in r²SCAN+rVV10 itself. The path is the lowest over all those hops, which may be joined through copies by symmetry. Hops that looked far lower than the highest weren't climbed. No path was tried on which the atom stays behind in place of one of the sheet's, so a lower route may exist.", "lab_check": "The barriers are unchecked, as we found no measured one for a metal's passage through a known opening. Against related measurements, mostly on supported sheets or bulk crystals, r²SCAN+rVV10 missed two of our marks. Taking a top under the free atom's energy plus 0.3 eV as passable, it gave 4 of 5 reported outcomes (3 of them inferred with DFT's help), but not the only one that was blocked, Au at bilayer silica. For K on graphene it gave a binding 46% (0.46 eV) stronger, and a height just over 7% lower, than those on graphite, against marks of 25% and 7%. It met our marks on 6 bond lengths in graphene's holes (1.2% off on average; 4 are EXAFS fits of N-doped carbon powders) and on adatoms' sites and magnetism (5 of 6 right, but not Co's site).", "known_errors": "The search can miss a lower path or minimum. A second one, with other random starts and twice the effort, moved 5 of 58 random cases' barriers by over 0.1 eV: one down by 0.4 eV (53%), and four up by 8 to 14%. Another learned potential led DFT to a barrier over 0.1 eV lower in 2 of 27 (by 4 to 5%), and to such a deeper minimum in 1 of 28 (by 7% of its binding). Cells about twice as large moved 10 barriers by 0.05 eV on average (1.5% of their mean, but 45% of the smallest), and their binding energies by up to 7%, though the cases that depend most on the k-mesh weren't among them. In 4 cases VASP, on the same structures, differed by up to 0.02 eV in the barrier (at most 8%) and up to 0.13 eV in the binding energy (29% of that one).", "definitions": "A minimum counts if the guest has pulled none of the sheet's atoms from its place and lies within 3.1 Å of the defect's axis, or else only where no other was found. A landing is the lowest such one that an atom dropped from that side relaxed into, which can lie within the sheet, or at which the proposed paths stopped at over 0.5 Å from the middle on that side, if the way from there has the same top. A barrier is the path's top over that landing, so it leaves out the energy to get away again afterwards. The binding energy is the free atom's and the empty sheet's, less that of the deepest minimum that counts, which needn't lie on the path. A height is over the sheet's middle plane, as that lies about the atom. The solid metal is bcc V.", "empty_sheet": {"cell": "C71", "unstrained_lattice_constant_A": 2.455, "faces_are_alike": true, "widest_straight_channel_radius_to_the_nuclei_A": 1.4, "buckling_A": 0.01, "cell_moment_muB": {"r²SCAN+rVV10": 2.0, "HSE06+rVV10": 2.0, "rev-vdW-DF2": 1.86, "RPBE": 1.96, "r²SCAN+rVV10 in VASP": 2.0}, "work_function_of_the_upper_face_eV": 4.51, "about": "This is the lowest form that was found from starts near the plain cut. One whose atoms have hopped to other sites could be lower.", "largest_move_as_the_opening_relaxed_A": 0.2}, "free_atom_moment_muB": {"r²SCAN+rVV10": 5.0, "HSE06+rVV10": 5.0, "rev-vdW-DF2": 5.0, "RPBE": 5.0, "r²SCAN+rVV10 in VASP": 5.0}, "outcome": "In r²SCAN+rVV10 the opening holds the atom 6.0 eV more tightly than the perfect sheet does, so getting away costs more than passing.", "energies": {"barrier_from_above_eV": {"r²SCAN+rVV10": 3.16, "HSE06+rVV10": 3.28, "rev-vdW-DF2": 3.14, "RPBE": 3.14, "r²SCAN+rVV10 in VASP": 3.16}, "binding_energy_eV": {"r²SCAN+rVV10": 7.03, "HSE06+rVV10": 6.78, "rev-vdW-DF2": 7.47, "RPBE": 6.7, "r²SCAN+rVV10 in VASP": 7.04}, "top_over_the_free_atom_eV": {"r²SCAN+rVV10": -3.87, "HSE06+rVV10": -3.5, "rev-vdW-DF2": -4.33, "RPBE": -3.56, "r²SCAN+rVV10 in VASP": -3.88}, "deepest_minimum_over_the_solid_metal_eV": {"r²SCAN+rVV10": -2.12}, "top_over_the_solid_metal_eV": {"r²SCAN+rVV10": 1.04}, "deepest_minimum_over_an_adatom_on_the_perfect_sheet_eV": {"r²SCAN+rVV10": -5.95, "HSE06+rVV10": -6.02, "rev-vdW-DF2": -6.21, "RPBE": -6.05}, "top_over_an_adatom_on_the_perfect_sheet_eV": {"r²SCAN+rVV10": -2.79, "HSE06+rVV10": -2.74, "rev-vdW-DF2": -3.07, "RPBE": -2.91}}, "agreement": {"barrier_from_above": "The 4 functionals span 0.14 eV (4% of r²SCAN+rVV10's value), and agree on the sign.", "binding_energy": "The 4 functionals span 0.77 eV (11% of r²SCAN+rVV10's value), and agree on the sign.", "top_over_the_free_atom": "The 4 functionals span 0.83 eV (21% of r²SCAN+rVV10's value), and agree on the sign."}, "rates": {"about": "log₁₀ of the passages a second of an atom at the upper landing, by Arrhenius's law with an assumed, and not calculated, attempt frequency of 10¹³ per second. It leaves out getting away on the far side, and the atom's leaving by easier ways.", "at_100_C": {"r²SCAN+rVV10": -29.7, "HSE06+rVV10": -31.3, "rev-vdW-DF2": -29.4, "RPBE": -29.4, "spread_in_decades": 1.9}, "at_400_C": {"r²SCAN+rVV10": -10.7, "HSE06+rVV10": -11.6, "rev-vdW-DF2": -10.5, "RPBE": -10.5, "spread_in_decades": 1.0}}, "landing_from_above": {"height_A": 1.29, "nearest_neighbours_A": {"C": [1.86, 1.88, 1.88]}, "guest_hirshfeld_moment_muB": 1.08, "guest_bader_charge_e": 1.36, "largest_move_of_a_sheet_atom_A": 0.57, "cell_moment_muB": {"r²SCAN+rVV10": 1.0, "HSE06+rVV10": 1.0, "rev-vdW-DF2": 1.0, "RPBE": 1.0, "r²SCAN+rVV10 in VASP": 1.0}, "work_function_of_the_upper_face_eV": 3.66}, "top_of_the_path": {"height_A": -0.26, "nearest_neighbours_A": {"C": [1.79, 1.79, 1.81]}, "guest_hirshfeld_moment_muB": 0.94, "guest_bader_charge_e": 1.48, "largest_move_of_a_sheet_atom_A": 1.04, "cell_moment_muB": {"r²SCAN+rVV10": 1.0, "HSE06+rVV10": 1.0, "rev-vdW-DF2": 1.0, "RPBE": 1.0, "r²SCAN+rVV10 in VASP": 1.0}, "work_function_of_the_upper_face_eV": 4.33, "energy_of_bending_the_sheet_alone_eV": 2.76}, "path": {"about": "From above to below, in r²SCAN+rVV10, without the finer mesh. Energies count from the landing from above, and the images' include the smearing's entropy.", "steps": [{"minimum_eV": 0.0, "height_A": 1.29, "nearest_neighbours_A": {"C": [1.86, 1.88, 1.88]}}, {"hop": "climbed", "top_eV": 3.18, "images_height_A": [1.29, 1.14, 0.88, -0.26, -1.15, -1.29], "images_eV": [0.0, 0.18, 0.63, 3.18, 0.3, 0.0], "images_cell_moment_muB": [1.0, 1.0, 1.0, 1.0, 1.0, 1.0]}, {"minimum_eV": 0.0, "height_A": -1.29, "nearest_neighbours_A": {"C": [1.86, 1.88, 1.88]}}], "crosses_this_far_from_the_axis_A": 0.0}, "structures": {"about": "Cartesian positions in Å, from r²SCAN+rVV10, of the guest and of 24 of the sheet's atoms about its way.", "cell": [[14.728, 0.0, 0.0], [-7.364, 12.755, 0.0], [0.0, 0.0, 14.0]], "empty": ["C 1.19 -0.51 0.00", "C -1.14 1.99 0.00", "C 0.15 1.29 0.00", "C -1.18 3.46 0.00", "C 1.15 -1.98 0.00", "C 2.40 -2.75 0.00", "C 2.46 0.05 0.00", "C 3.68 -0.68 0.00", "C 1.28 2.10 0.00", "C 2.53 1.46 0.00", "C 0.02 4.21 0.00", "C 1.25 3.53 0.00", "C 3.66 -2.09 0.00", "C 3.73 2.15 0.00", "C -3.73 -0.74 0.00", "C -3.72 -2.15 0.00", "C -2.50 -2.86 0.00", "C -2.50 -0.04 0.00", "C -1.37 -0.79 0.00", "C -3.65 2.10 0.00", "C -2.43 1.38 0.00", "C 0.00 -4.21 0.00", "C -1.28 -2.15 0.00", "C -0.02 -2.79 0.00"], "landing_from_above": ["V 0.01 0.04 1.58", "C 1.31 -0.77 0.49", "C -1.24 2.16 0.23", "C 0.00 1.53 0.47", "C -1.24 3.56 0.03", "C 1.25 -2.16 0.24", "C 2.46 -2.85 0.05", "C 2.47 -0.01 0.27", "C 3.70 -0.71 0.09", "C 1.24 2.16 0.23", "C 2.46 1.43 0.21", "C 0.00 4.26 -0.03", "C 1.24 3.56 0.03", "C 3.69 -2.13 0.03", "C 3.68 2.13 0.05", "C -3.70 -0.71 0.10", "C -3.69 -2.13 0.03", "C -2.46 -2.85 0.06", "C -2.48 -0.01 0.28", "C -1.31 -0.77 0.50", "C -3.68 2.13 0.05", "C -2.46 1.43 0.22", "C 0.00 -4.26 0.01", "C -1.25 -2.16 0.25", "C 0.00 -2.85 0.19"], "top_of_the_path": ["V 0.00 0.00 -0.57", "C 1.32 -0.76 0.41", "C -1.21 2.21 -0.65", "C 0.09 1.74 -0.93", "C -1.23 3.58 -0.26", "C 1.23 -2.15 0.15", "C 2.46 -2.86 0.13", "C 2.48 0.01 0.15", "C 3.70 -0.70 0.13", "C 1.28 2.23 -0.34", "C 2.46 1.44 -0.05", "C 0.01 4.28 -0.10", "C 1.26 3.61 -0.07", "C 3.68 -2.13 0.17", "C 3.69 2.14 0.06", "C -3.72 -0.73 -0.26", "C -3.71 -2.15 -0.10", "C -2.49 -2.89 -0.07", "C -2.53 -0.06 -0.65", "C -1.46 -0.95 -0.93", "C -3.66 2.11 -0.33", "C -2.45 1.41 -0.63", "C -0.01 -4.26 0.06", "C -1.29 -2.22 -0.34", "C -0.02 -2.85 -0.05"]}, "run_times": ["relaxation with r²SCAN+rVV10 in our DFT code (2 atoms): 4 s on 8 vCPUs (AMD EPYC).", "starting structures, relaxed by the learned potential PET-MAD-S 1.6 (71 atoms): 60 s on 4 vCPUs (AMD EPYC).", "r²SCAN+rVV10 relaxations in our DFT code, with searches for lower electronic states, 17 runs (71 to 72 atoms): 143 to 320 s each on 16 vCPUs (AMD EPYC).", "a search for resting places and paths, by the learned potential PET-MAD-S 1.6 (72 atoms): 479 s on 8 vCPUs (AMD EPYC).", "r²SCAN+rVV10 climbing elastic band in our DFT code, with a search for lower electronic states at its top (72 atoms): 986 s on 16 vCPUs (AMD EPYC).", "single points in our DFT code, with searches for lower electronic states, by r²SCAN+rVV10, rev-vdW-DF2, RPBE, 4 runs (1 to 72 atoms): 187 to 675 s each on 16 vCPUs (AMD EPYC, Intel Xeon).", "HSE06+rVV10 single point in our DFT code, started from r²SCAN+rVV10's, with searches for lower electronic states, 4 runs (1 to 72 atoms): 18 to 31 s each on one H200.", "single points in our DFT code, with searches for lower electronic states, by r²SCAN+rVV10 (71 atoms): 205 s on 16 vCPUs (Intel Xeon).", "r²SCAN+rVV10 relaxation of the solid metal in our DFT code (1 atoms): 21 s on 8 vCPUs (AMD EPYC)."]}